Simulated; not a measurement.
{"series": "Exchange of NMe2 in Sn(NMe2)3Z with H2O, in the gas", "what_changes": "the ligand Z, which stays", "about": "These values are gathered from the members' own records, and the series may have further members that aren't given here. A pair of members is compared in the methods that have both. The methods disagree on it if two put it in opposite orders, each by more than any stated margin, and it's otherwise too close to tell if one is within that margin. Signs are counted likewise. A percentage is null where the mean size is within the margin. Agreement between methods doesn't show that they're right.", "quantities": [{"quantity": "the reaction's enthalpy at 298 K, in kJ/mol", "methods_and_checks": ["Single points, in Gaussian bases, on PBE0-D3(BJ) structures, with shared vibrational and spin–orbit terms. CCSD(T) is in a triple-zeta basis, with MP2's correction to quadruple zeta. A member may never have been made. The check that follows covers only the members that are marked as within it. On 30 measured exchange enthalpies (nearly all the mean, per ligand, of replacing all of a centre's halides, methyls or hydrides with HF or water), ωB97M-V is off by a mean of 5 kJ/mol (11%), and passes the marks that were set beforehand."], "members": [{"member": "SnMe(NMe2)3 (Z = Me)", "ωB97M-V": -27.7, "PBE0-D3(BJ)": -26.0, "r²SCAN-D4": -32.4, "ωB97M(2)": -27.9, "CCSD(T)": -23.6}, {"member": "Sn(iPr)(NMe2)3 (Z = iPr, isopropyl)", "ωB97M-V": -27.0, "PBE0-D3(BJ)": -25.9, "r²SCAN-D4": -32.3, "ωB97M(2)": -27.4, "CCSD(T)": -23.0}, {"member": "Sn(tBu)(NMe2)3 (Z = tBu, tert-butyl)", "ωB97M-V": -31.1, "PBE0-D3(BJ)": -29.4, "r²SCAN-D4": -36.7, "ωB97M(2)": -31.8, "CCSD(T)": -27.5}, {"member": "Sn(NMe2)4 (Z = NMe2, dimethylamido)", "ωB97M-V": -23.6, "PBE0-D3(BJ)": -23.0, "r²SCAN-D4": -29.4, "ωB97M(2)": -24.0, "CCSD(T)": -19.2}], "agreement": {"margin": 4.0, "all methods": {"on_each_member's_sign": {"agree": 4, "disagree": 0}, "on_each_pair's_order": {"agree": 1, "disagree": 0, "too_close_to_tell": 5}}, "PBE0-D3(BJ) against ωB97M-V": {"on_each_member's_sign": {"agree": 4, "disagree": 0}, "on_each_pair's_order": {"agree": 1, "disagree": 0, "too_close_to_tell": 5}, "mean_difference": 1.28, "mean_absolute_difference_as_percent_of_the_mean_size": 4.7, "mean_absolute_difference_in_changes_between_members_as_percent_of_their_mean_size": null}, "r²SCAN-D4 against ωB97M-V": {"on_each_member's_sign": {"agree": 4, "disagree": 0}, "on_each_pair's_order": {"agree": 2, "disagree": 0, "too_close_to_tell": 4}, "mean_difference": -5.35, "mean_absolute_difference_as_percent_of_the_mean_size": 19.6, "mean_absolute_difference_in_changes_between_members_as_percent_of_their_mean_size": null}, "ωB97M(2) against ωB97M-V": {"on_each_member's_sign": {"agree": 4, "disagree": 0}, "on_each_pair's_order": {"agree": 2, "disagree": 0, "too_close_to_tell": 4}, "mean_difference": -0.425, "mean_absolute_difference_as_percent_of_the_mean_size": 1.6, "mean_absolute_difference_in_changes_between_members_as_percent_of_their_mean_size": null}, "CCSD(T) against ωB97M-V": {"on_each_member's_sign": {"agree": 4, "disagree": 0}, "on_each_pair's_order": {"agree": 3, "disagree": 0, "too_close_to_tell": 3}, "mean_difference": 4.03, "mean_absolute_difference_as_percent_of_the_mean_size": 14.7, "mean_absolute_difference_in_changes_between_members_as_percent_of_their_mean_size": null}}}, {"quantity": "the saddle point's enthalpy over the separate reactants at 298 K, in kJ/mol", "methods_and_checks": ["Single points, in Gaussian bases, on PBE0-D3(BJ) structures, with shared vibrational and spin–orbit terms. CCSD(T) is in a triple-zeta basis, with MP2's correction to quadruple zeta. A member may never have been made. The check that follows covers only the members that are marked as within it. A check on 9 measured activation energies (of β-hydride elimination from alkyls of B, Al and Ga, and of the decay of SiH4, Si2H6 and GeH4) missed its marks, as only 5 gave a saddle in PBE0. With ωB97M-V added for such saddles, 9 of the same cases give one, and ωB97M-V is off by a mean of 10 kJ/mol (6.3%), and most on Si2H6, whose saddle lies under its products. Its changes between like molecules are 83% off, and too few are clear for a verdict. Any complex of the two reactants isn't calculated here. Where a Lewis acid meets a base such as NH3 or H2O, the barrier from their complex can be higher by 100 kJ/mol or more."], "members": [{"member": "SnMe(NMe2)3 (Z = Me)", "ωB97M-V": 0.1, "PBE0-D3(BJ)": -5.0, "r²SCAN-D4": -15.6, "ωB97M(2)": 1.9, "CCSD(T)": 3.4}, {"member": "Sn(iPr)(NMe2)3 (Z = iPr, isopropyl)", "note": "The saddle lies below the separate reactants, which first bind to each other.", "ωB97M-V": -0.7, "PBE0-D3(BJ)": -5.7, "r²SCAN-D4": -16.9, "ωB97M(2)": 1.0, "CCSD(T)": 2.7}, {"member": "Sn(tBu)(NMe2)3 (Z = tBu, tert-butyl)", "note": "The saddle lies below the separate reactants, which first bind to each other.", "ωB97M-V": -5.7, "PBE0-D3(BJ)": -9.4, "r²SCAN-D4": -21.8, "ωB97M(2)": -3.9, "CCSD(T)": -2.3}, {"member": "Sn(NMe2)4 (Z = NMe2, dimethylamido)", "note": "The saddle lies below the separate reactants, which first bind to each other.", "ωB97M-V": -3.8, "PBE0-D3(BJ)": -9.9, "r²SCAN-D4": -20.3, "ωB97M(2)": -2.0, "CCSD(T)": 0.7}], "agreement": {"margin": 4.0, "all methods": {"on_each_member's_sign": {"agree": 0, "disagree": 0, "too_close_to_tell": 4}, "on_each_pair's_order": {"agree": 1, "disagree": 0, "too_close_to_tell": 5}}, "PBE0-D3(BJ) against ωB97M-V": {"on_each_member's_sign": {"agree": 1, "disagree": 0, "too_close_to_tell": 3}, "on_each_pair's_order": {"agree": 1, "disagree": 0, "too_close_to_tell": 5}, "mean_difference": -4.97, "mean_absolute_difference_as_percent_of_the_mean_size": null, "mean_absolute_difference_in_changes_between_members_as_percent_of_their_mean_size": null}, "r²SCAN-D4 against ωB97M-V": {"on_each_member's_sign": {"agree": 1, "disagree": 0, "too_close_to_tell": 3}, "on_each_pair's_order": {"agree": 2, "disagree": 0, "too_close_to_tell": 4}, "mean_difference": -16.1, "mean_absolute_difference_as_percent_of_the_mean_size": null, "mean_absolute_difference_in_changes_between_members_as_percent_of_their_mean_size": null}, "ωB97M(2) against ωB97M-V": {"on_each_member's_sign": {"agree": 0, "disagree": 0, "too_close_to_tell": 4}, "on_each_pair's_order": {"agree": 2, "disagree": 0, "too_close_to_tell": 4}, "mean_difference": 1.77, "mean_absolute_difference_as_percent_of_the_mean_size": null, "mean_absolute_difference_in_changes_between_members_as_percent_of_their_mean_size": null}, "CCSD(T) against ωB97M-V": {"on_each_member's_sign": {"agree": 0, "disagree": 0, "too_close_to_tell": 4}, "on_each_pair's_order": {"agree": 2, "disagree": 0, "too_close_to_tell": 4}, "mean_difference": 3.65, "mean_absolute_difference_as_percent_of_the_mean_size": null, "mean_absolute_difference_in_changes_between_members_as_percent_of_their_mean_size": null}}}]}